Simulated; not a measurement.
{"formula": "BaPdZn", "space_group": "P2_13", "property": "plasma frequency and Fermi velocity", "method": {"name": "r²SCAN", "program": "The DFT code and BoltzTraP2 26.3.1", "known_error": "In our tests on 28 metals, its plasma frequencies missed the measured ones by 13% in the median and were mostly too high, most of all in the magnets Fe and FeSn, at 1.7 and 2.6 times the measured."}, "notes": ["BoltzTraP2 interpolated the bands from 121 irreducible k-points. The sums over the Fermi surface are at 300 K, without spin–orbit coupling. The plasma frequency is Drude's, unscreened. All electrons are taken to have one mean free path λ, which isn't calculated. Correlations that make electrons heavier are left out."], "caution": "The crystal's structure or ground state is in some doubt; see the notes after the results.", "values": {"plasma_frequency_eV": 2.46, "rms_fermi_velocity_1e5_m_per_s": 2.94, "resistivity_times_mean_free_path_1e-16_ohm_m2": 25.6}, "structure": {"cell": {"a": 6.88}, "sites": [["Ba", "4a", 0.0913, 0.0913, 0.0913], ["Pd", "4a", 0.8259, 0.8259, 0.8259], ["Zn", "4a", 0.4061, 0.4061, 0.4061]], "relaxed_in": "r²SCAN", "starting_structure": "a calculated one from the Alexandria database"}, "ground_state": {"method": "r²SCAN", "program": "dft", "energy_above_hull_meV_per_atom": 32, "magnetic_order": "none"}, "notes_on_the_results": {"notes": ["On their own k-mesh, these sums have 0.73 states per eV and atom at the Fermi level.", "The remaining notes are on the crystal's structure and ground state.", "The crystal lies 32 meV per atom above another structure of this formula, one from OQMD in space group P6_3/mmc."]}, "run_times": {"this_property": ["r²SCAN single point with band energies (12 atoms, 128 k-points, bands at 22 k-points): 38 s on 4 vCPUs (Intel Xeon).", "r²SCAN single point with band energies, 4 runs (12 atoms, 128 k-points): from 22 s (bands at 48 k-points) to 45 s (bands at 320 k-points) on 16 vCPUs (Intel Xeon), summing to 2.5 min.", "BoltzTraP2, band interpolation and Boltzmann transport, 3 runs (12 atoms, 6 bands): from 3 s (22 irreducible k-points) to 4 s (121 irreducible k-points) on 4 vCPUs (AMD EPYC), summing to 10 s.", "Together these used 43 vCPU-minutes."]}}